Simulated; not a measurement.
{"material": "amorphous SiO₂/largely crystalline HfO₂ with an oxide layer of 75% Ti and 25% Sr", "family": "dipole layers between amorphous silica and largely crystalline hafnia", "design": {"dopant": "Ti", "codopant": "Sr", "share": 25}, "added_cations_1e14_per_cm2": {"Sr": 1.81, "Ti": 5.44}, "method": "Learned potentials made this structure. NEP89 quenched the two films, and PET-MAD relaxed them, and then, with every mass set to 25 u, melted the middle of the stack at 5000 K, held it at 3200 K for 4.5 ps, cooled it to 1400 K in 9 ps and then to 100 K, and relaxed it. r²SCAN at 500 eV (PAW, Γ point, dipole correction) then relaxed it for up to 12 steps, towards 0.12 eV/Å. Atoms tagged 0 stayed where the potentials put them, and those tagged 2 moved as one body. The undoped stacks' and crystalline oxides' values were calculated beforehand in the DFT code, with the same PAW files. A threshold shift is the vacuum step of a blank, which is the same stack with a layer of HfO₂, less this stack's.", "check_against_measurements": "This method missed its check: for six elements, differences between mean shifts were 0.32 V off, where 0.25 was allowed and predicting no change gives 0.44. That supports a large change's direction, and not its size. The other quantities are unchecked. Measured with Sr alone, in other stacks: the most negative of five caps of unknown dose (Kirsch et al., Applied Physics Letters, 2008), whose shifts were 0.25 to 0.6 V in size (Sivasubramani et al., VLSI Symposium 2007). Measured with Ti alone, in other stacks: about +0.25 V for 1 nm of its oxide (Maeng et al., Applied Physics Letters 96, 082905, 2010).", "limits": "There is no silicon channel, gate metal or fixed charge, and the layer was put at the interface by hand. The potentials have no explicit long-range electrostatics. PET-MAD's energies favour large dipoles more than r²SCAN's do, so it probably exaggerates differences between layers. The slab's free faces can set its gap. The melt's height is fixed by an assumed volume for each oxide, which the added thickness mostly repeats.", "note": "This is one small glass. Its step scatters from glass to glass by 0.6 to 1.2 V, depending on the layer, so only the mean of many is a prediction. A state's shares are as the DFT code divides it among the atoms, and another division would give other shares.", "zero_of_the_shifts": "The blank only adds HfO₂ to HfO₂, which should shift nothing, yet its vacuum step lies 0.26 ± 0.05 V from that of the stack with no layer, for an unknown cause. So the zero of these shifts is unsure by about that much, and those from the blank were mostly more negative than the measured ones.", "threshold_shift_of_all_cells_V": {"mean": -0.443, "standard_error": 0.079, "cells": 128, "mean_from_the_stack_with_no_layer": -0.178}, "r2SCAN": {"vacuum_step_hafnia_less_silica_eV": -2.015, "slab_gap_eV": 3.053, "highest_filled_state_shares": {"Si": 0.05, "O": 0.95, "Hf": 0.0, "Ti": 0.0, "Sr": 0.0}, "lowest_empty_state_shares": {"Si": 0.0, "O": 0.21, "Hf": 0.04, "Ti": 0.75, "Sr": 0.0}, "threshold_shift_V": 0.162, "largest_force_left_eV_per_angstrom": 0.074, "dopants": {"Sr": {"effective_coordination_number": 5.92, "oxygen_bond_angstrom": 2.593, "share_of_its_oxygens_on_Si": 0.5, "share_of_its_oxygens_on_Hf": 0.5}, "Ti": {"effective_coordination_number": 4.43, "oxygen_bond_angstrom": 1.877, "share_of_its_oxygens_on_Si": 0.15, "share_of_its_oxygens_on_Hf": 0.65}}, "Si_O_Si_bridges": 45, "oxygens_on_one_Si": 7, "O_O_bonds": 0}, "structure_from_the_learned_potentials": {"cell_angstrom": [10.5, 10.5, 29.0], "elements": "Si Si Si O O O O O Si O O O O O O O O O Si O Si O O O Si O O O O O Si O Si O O Si Si O Si Si Si O O O Si O O O Si O O Si O Si Si O O O O O O O O Si O O O Si Si O Si Si Hf O O Hf Hf O Hf O O O O O O Hf O Hf O Hf Hf O O Hf Hf O O O O Hf O O Hf O O O O Hf Hf Hf O Hf O O O O O Hf O O O O O Hf O Hf Hf O Hf O O O Hf O Hf O O O O O Hf O O O O O O O Ti O O O O Ti O Ti Ti O O Sr Ti Ti O O Sr O", "tags": "1010001100100101101101001010101101011000111101100110110100011001010110001221222122211212222212121222111211211122111121211121212211112222212111211111111111111111111111", "positions_angstrom": [[4.211, 8.426, 12.268], [5.356, 6.507, 5.856], [5.453, 1.685, 9.174], [4.18, 5.397, 5.695], [1.628, 4.806, 5.624], [1.114, 8.47, 7.79], [4.906, 2.735, 10.246], [5.125, 4.099, 12.396], [8.049, 5.33, 6.068], [6.78, 2.412, 8.521], [7.515, 10.366, 14.76], [6.089, 2.103, 6.004], [2.906, 4.525, 7.92], [4.191, 1.594, 12.493], [0.042, 10.028, 5.992], [8.805, 2.885, 11.459], [4.402, 6.795, 12.38], [6.75, 5.894, 5.263], [2.923, 5.595, 9.164], [5.704, 9.011, 11.987], [1.043, 8.726, 6.198], [5.765, 8.197, 9.599], [2.514, 9.02, 5.639], [9.442, 9.755, 8.324], [0.446, 1.554, 9.528], [4.476, 9.098, 7.542], [3.175, 9.013, 11.122], [7.927, 3.803, 6.577], [1.591, 0.064, 12.535], [8.487, 1.21, 6.773], [9.742, 3.889, 10.62], [1.803, 0.798, 10.05], [0.017, 8.71, 8.948], [10.476, 4.69, 11.863], [3.513, 2.834, 5.983], [8.983, 10.199, 14.068], [8.3, 1.145, 11.327], [0.571, 7.324, 5.538], [4.574, 1.642, 6.356], [4.758, 7.742, 8.376], [5.305, 2.53, 11.807], [9.612, 0.997, 10.252], [5.47, 0.251, 9.887], [6.749, 1.77, 11.86], [0.358, 5.767, 5.977], [0.478, 3.14, 9.866], [0.689, 9.052, 10.369], [5.62, 6.753, 7.439], [9.351, 6.058, 8.503], [1.58, 5.837, 10.092], [9.005, 4.896, 9.594], [4.083, 9.208, 5.962], [4.097, 5.268, 10.24], [1.255, 5.696, 11.697], [9.804, 0.37, 7.196], [9.638, 7.4, 9.303], [4.896, 7.964, 5.237], [0.142, 5.61, 7.598], [4.504, 1.344, 7.96], [7.706, 10.115, 10.793], [2.567, 4.979, 12.344], [0.369, 1.413, 7.9], [4.37, 0.25, 5.538], [4.102, 5.26, 11.863], [9.456, 5.36, 5.242], [0.797, 7.01, 12.535], [3.315, 7.041, 8.543], [1.827, 9.982, 11.038], [6.238, 9.501, 10.522], [8.207, 6.273, 7.389], [3.06, 4.377, 6.296], [7.349, 2.369, 6.985], [1.522, 2.521, 18.934], [9.862, 5.268, 23.707], [6.366, 8.075, 23.762], [8.16, 1.29, 19.189], [1.116, 9.226, 23.331], [9.864, 0.018, 23.708], [8.113, 3.975, 23.336], [4.81, 1.031, 15.042], [1.114, 7.756, 21.94], [1.112, 5.232, 21.749], [2.863, 5.268, 23.702], [0.664, 4.24, 19.006], [10.191, 1.467, 20.015], [2.864, 1.392, 22.232], [6.662, 5.456, 15.746], [8.116, 9.225, 23.335], [6.361, 2.825, 23.763], [6.363, 1.389, 22.238], [1.114, 3.976, 23.33], [8.112, 2.504, 21.949], [2.381, 0.371, 15.663], [2.865, 6.642, 22.232], [7.984, 4.91, 19.623], [4.622, 10.481, 21.75], [6.432, 6.485, 19.926], [2.865, 8.078, 23.758], [4.619, 5.232, 21.751], [4.614, 3.976, 23.333], [3.78, 9.078, 13.675], [1.9, 6.329, 17.501], [0.636, 10.072, 19.678], [8.115, 7.755, 21.946], [8.56, 5.838, 17.822], [2.37, 2.899, 17.091], [8.113, 5.229, 21.752], [5.469, 7.437, 18.297], [9.035, 7.96, 18.407], [6.75, 1.517, 15.73], [4.617, 7.756, 21.944], [9.862, 1.39, 22.235], [9.842, 8.752, 16.801], [9.636, 6.457, 20.042], [0.704, 8.181, 19.085], [3.191, 3.22, 19.691], [8.113, 10.48, 21.753], [8.662, 4.72, 16.112], [6.363, 5.266, 23.709], [2.12, 2.757, 14.407], [4.332, 0.743, 17.75], [1.429, 8.327, 15.381], [1.112, 10.481, 21.748], [3.162, 0.486, 13.733], [9.867, 8.077, 23.758], [4.54, 0.217, 19.634], [4.618, 9.226, 23.333], [1.112, 2.505, 21.941], [1.174, 6.115, 19.396], [7.15, 8.169, 17.613], [6.341, 1.073, 20.07], [7.469, 0.911, 17.42], [6.365, 6.639, 22.236], [4.615, 2.506, 21.943], [9.863, 6.641, 22.234], [6.364, 0.016, 23.711], [2.865, 0.018, 23.701], [6.319, 3.852, 19.982], [2.862, 2.828, 23.756], [2.577, 0.762, 19.996], [4.542, 4.6, 19.838], [3.018, 6.24, 20.12], [9.864, 2.827, 23.76], [4.361, 7.502, 16.52], [10.148, 0.38, 15.038], [8.483, 3.209, 18.685], [1.342, 5.876, 14.874], [9.186, 6.176, 14.859], [0.177, 7.193, 14.269], [3.513, 5.118, 15.53], [4.89, 5.404, 18.023], [10.483, 3.864, 15.828], [5.259, 2.971, 16.489], [0.67, 9.929, 16.237], [4.585, 8.846, 19.275], [2.662, 6.901, 16.028], [3.65, 1.582, 16.404], [9.096, 9.776, 19.3], [0.936, 0.417, 17.87], [10.177, 2.641, 13.639], [5.119, 4.753, 16.311], [1.805, 4.014, 15.57], [9.006, 0.676, 12.776], [9.318, 8.636, 13.904], [7.116, 7.851, 15.055], [7.953, 2.987, 15.228]]}, "structure_after_r2SCAN": {"cell_angstrom": [10.5, 10.5, 29.0], "elements": "Si Si Si O O O O O Si O O O O O O O O O Si O Si O O O Si O O O O O Si O Si O O Si Si O Si Si Si O O O Si O O O Si O O Si O Si Si O O O O O O O O Si O O O Si Si O Si Si Hf O O Hf Hf O Hf O O O O O O Hf O Hf O Hf Hf O O Hf Hf O O O O Hf O O Hf O O O O Hf Hf Hf O Hf O O O O O Hf O O O O O Hf O Hf Hf O Hf O O O Hf O Hf O O O O O Hf O O O O O O O Ti O O O O Ti O Ti Ti O O Sr Ti Ti O O Sr O", "tags": "1010001100100101101101001010101101011000111101100110110100011001010110001221222122211212222212121222111211211122111121211121212211112222212111211111111111111111111111", "positions_angstrom": [[4.265, 8.414, 12.235], [5.356, 6.507, 5.856], [5.46, 1.676, 9.171], [4.18, 5.397, 5.695], [1.628, 4.806, 5.624], [1.114, 8.47, 7.79], [4.878, 2.695, 10.255], [5.171, 4.099, 12.373], [8.049, 5.33, 6.068], [6.78, 2.412, 8.521], [7.592, 10.439, 14.798], [6.089, 2.103, 6.004], [2.906, 4.525, 7.92], [4.269, 1.583, 12.556], [0.042, 10.028, 5.992], [8.856, 2.896, 11.452], [4.469, 6.789, 12.333], [6.75, 5.894, 5.263], [2.936, 5.592, 9.156], [5.754, 9.015, 11.976], [1.043, 8.726, 6.198], [5.781, 8.197, 9.592], [2.514, 9.02, 5.639], [9.442, 9.755, 8.324], [0.485, 1.562, 9.524], [4.476, 9.098, 7.542], [3.218, 9.003, 11.105], [7.927, 3.803, 6.577], [1.677, 0.052, 12.536], [8.487, 1.21, 6.773], [9.791, 3.902, 10.618], [1.844, 0.806, 10.048], [0.017, 8.71, 8.948], [10.528, 4.697, 11.869], [3.513, 2.834, 5.983], [9.05, 10.274, 14.082], [8.344, 1.164, 11.317], [0.571, 7.324, 5.538], [4.574, 1.642, 6.356], [4.758, 7.742, 8.376], [5.337, 2.524, 11.802], [9.654, 1.001, 10.246], [5.505, 0.241, 9.876], [6.793, 1.794, 11.825], [0.358, 5.767, 5.977], [0.522, 3.15, 9.862], [0.718, 9.063, 10.358], [5.62, 6.753, 7.439], [9.351, 6.058, 8.503], [1.603, 5.843, 10.093], [9.03, 4.899, 9.602], [4.083, 9.208, 5.962], [4.122, 5.249, 10.212], [1.301, 5.709, 11.696], [9.804, 0.37, 7.196], [9.642, 7.4, 9.308], [4.896, 7.964, 5.237], [0.142, 5.61, 7.598], [4.504, 1.344, 7.96], [7.746, 10.13, 10.797], [2.617, 4.998, 12.34], [0.369, 1.413, 7.9], [4.37, 0.25, 5.538], [4.15, 5.254, 11.833], [9.456, 5.36, 5.242], [0.857, 7.039, 12.518], [3.315, 7.041, 8.543], [1.871, 9.981, 11.025], [6.286, 9.5, 10.507], [8.207, 6.273, 7.389], [3.06, 4.377, 6.296], [7.349, 2.369, 6.985], [1.569, 2.563, 18.95], [9.832, 5.288, 23.761], [6.335, 8.095, 23.816], [8.152, 1.288, 19.268], [1.085, 9.246, 23.385], [9.834, 0.038, 23.762], [8.082, 3.995, 23.39], [4.868, 1.004, 15.102], [1.084, 7.776, 21.995], [1.082, 5.252, 21.803], [2.832, 5.288, 23.756], [0.694, 4.263, 19.057], [10.18, 1.461, 20.084], [2.834, 1.412, 22.286], [6.685, 5.548, 15.703], [8.085, 9.245, 23.389], [6.33, 2.845, 23.817], [6.332, 1.409, 22.292], [1.083, 3.996, 23.384], [8.081, 2.524, 22.003], [2.421, 0.418, 15.671], [2.834, 6.662, 22.286], [7.979, 4.945, 19.675], [4.592, 10.501, 21.804], [6.388, 6.548, 19.977], [2.834, 8.098, 23.812], [4.589, 5.252, 21.805], [4.584, 3.996, 23.387], [3.846, 9.041, 13.663], [1.853, 6.364, 17.531], [0.644, 10.121, 19.721], [8.084, 7.775, 22.0], [8.565, 5.829, 17.837], [2.377, 2.955, 17.105], [8.082, 5.249, 21.806], [5.507, 7.51, 18.322], [9.067, 8.006, 18.409], [6.793, 1.576, 15.762], [4.586, 7.776, 21.998], [9.831, 1.41, 22.289], [9.882, 8.824, 16.825], [9.623, 6.49, 20.083], [0.709, 8.226, 19.123], [3.248, 3.256, 19.688], [8.083, 10.5, 21.807], [8.685, 4.826, 16.07], [6.333, 5.286, 23.764], [2.164, 2.833, 14.44], [4.296, 0.89, 17.821], [1.459, 8.391, 15.39], [1.082, 10.501, 21.802], [3.238, 0.435, 13.755], [9.836, 8.098, 23.812], [4.527, 0.306, 19.684], [4.587, 9.246, 23.387], [1.081, 2.525, 21.995], [1.164, 6.153, 19.433], [7.187, 8.186, 17.6], [6.324, 1.12, 20.131], [7.455, 0.991, 17.48], [6.335, 6.66, 22.29], [4.584, 2.526, 21.997], [9.833, 6.661, 22.288], [6.334, 0.036, 23.765], [2.835, 0.038, 23.755], [6.295, 3.926, 20.043], [2.831, 2.848, 23.81], [2.553, 0.808, 20.06], [4.544, 4.69, 19.858], [2.998, 6.293, 20.164], [9.834, 2.848, 23.814], [4.33, 7.578, 16.594], [10.21, 0.464, 15.05], [8.516, 3.209, 18.902], [1.39, 5.956, 14.878], [9.233, 6.281, 14.846], [0.235, 7.266, 14.247], [3.531, 5.195, 15.586], [4.964, 5.461, 18.032], [10.506, 3.962, 15.821], [5.292, 3.042, 16.43], [0.712, 10.004, 16.266], [4.656, 8.957, 19.284], [2.655, 6.963, 16.079], [3.676, 1.655, 16.404], [9.089, 9.788, 19.332], [0.945, 0.473, 17.904], [10.225, 2.708, 13.634], [5.157, 4.831, 16.31], [1.831, 4.085, 15.594], [9.055, 0.728, 12.78], [9.388, 8.716, 13.91], [7.154, 7.931, 14.99], [7.994, 3.051, 15.27]]}, "run_times": ["melt and quench of 2 cells with the learned potential PET-MAD, 64 runs (166 atoms): 2,059 to 6,243 s each on 4 vCPUs (AMD EPYC, Intel Xeon).", "r²SCAN relaxation, 128 runs (166 atoms): 95 to 902 s each on 16 vCPUs (AMD EPYC, Intel Xeon).", "HSE06 single point, 4 runs (166 atoms): 474 to 616 s each on 16 vCPUs (AMD EPYC)."]}